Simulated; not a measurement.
{"formula": "NaCoO2", "space_group": "R-3m", "property": "lattice thermal conductivity", "of": {"temperature_K": 600}, "method": {"name": "the phonons' Boltzmann equation with three-phonon, four-phonon and isotope scattering, and wave-like tunnelling between branches, on forces from r²SCAN+U", "program": "The DFT code, phono3py 4.13 and FourPhonon 1.3, with our own scripts for the force constants", "known_error": "In our test of r²SCAN near 300 K on 44 crystals that are bonded in three dimensions, it lay typically 13% above single crystals' measured values and 50% above polycrystals', and one in ten was off by a factor of 2."}, "notes": ["The crystal is taken as perfectly ordered, and any mixing of its elements on one kind of site, as in a solid solution, would usually lower the conductivity, and greatly if their masses differ widely.", "The conductivity is a mean over directions, for the perfect lattice as it is at 0 K, whether or not that survives to this temperature.", "The force constants were fitted to the forces in 108 randomly displaced supercells, with Born charges found by perturbation theory with r²SCAN+U.", "The strongest bonds set the cubic forces' share, which says little of a loosely held atom.", "The carriers' medians are weighted by the heat that each mode carries, and that of the free path needn't be the product of the other two. These medians follow whichever modes still carry the heat, so more scattering can raise them.", "The carriers' speed along a direction is only its part that way, and the figures that name no direction are of the mean.", "Branches are counted from the lowest at each wavevector.", "The phonons' mesh has 3,969 wavevectors, and a listed mode's share of the heat is that of all its equivalent wavevectors together. The modes nearest Γ also stand for the longer waves that the mesh misses, so their shares, and those of the lowest frequencies, depend on the mesh. The four-phonon rates are sampled at random, so the lifetime and share of a mode that is scattered mostly that way can be far off.", "Tunnelling between branches is in the conductivity, and is left out of the shares of the heat and of the medians.", "The grains' walls are taken to scatter every phonon. The values by axis within one grain have the bulk crystal's tunnelling.", "Wavevectors q are in the reciprocal axes of the conventional cell.", "The remaining notes are on the crystal's structure and ground state.", "In a compound of low-spin Fe, Co or Ni without moments, the gap in r²SCAN+U can be too wide as well as too narrow."], "structure": {"cell": {"a": 2.88, "c": 15.543}, "sites": [["Na", "3a", 0, 0, 0], ["Co", "3b", 0, 0, 0.5], ["O", "6c", 0, 0, 0.2305]], "relaxed_in": "r²SCAN+U (U = 2.3 eV on Co)", "starting_structure": "a calculated one from the Materials Project"}, "values": {"conductivity_W_per_m_K": 17, "conductivity_by_axis_W_per_m_K": {"a": 22, "b": 22, "c": 6.9}, "isotopically_pure_conductivity_W_per_m_K": 17, "conductivity_in_100_nm_grains_W_per_m_K": 14, "conductivity_by_axis_within_one_100_nm_grain_W_per_m_K": {"a": 18, "b": 18, "c": 4.9}, "frequency_below_which_heat_is_carried_in_100_nm_grains_cm-1": {"50%": 180, "90%": 361}, "percent_of_heat_by_the_lowest_three_branches_in_100_nm_grains": 71, "lattice_thermal_diffusivity_mm2_per_s": 4.2, "isochoric_heat_capacity_MJ_per_m3_K": 4.08, "heat_carriers": {"median_free_path_nm": 19, "median_speed_km_per_s": 4.3, "median_lifetime_ps": 3.8, "percent_of_heat_capacity_that_carries_half_the_heat": 3.9}, "heat_carriers_along_the_best_direction": {"median_speed_km_per_s": 3.4, "median_lifetime_ps": 3.5, "percent_of_heat_capacity_that_carries_half_the_heat": 2.7}, "heat_carriers_along_the_worst_direction": {"median_speed_km_per_s": 2.7, "median_lifetime_ps": 6.5, "percent_of_heat_capacity_that_carries_half_the_heat": 0.58}, "frequency_below_which_heat_is_carried_cm-1": {"50%": 166, "90%": 353}, "percent_of_heat_by_frequency_cm-1": {"0 to 50": 6, "50 to 100": 12, "100 to 150": 23, "150 to 200": 24, "200 to 250": 12, "250 to 300": 6, "300 to 350": 6, "350 to 400": 6, "over 400": 4}, "percent_of_heat_by_branch": {"1": 28, "2": 24, "3": 23, "4": 7, "5": 7, "6": 8, "7 to 12": 3}, "modes_that_carry_the_most_heat": [{"branch": 3, "at": "q = (1/21, 0, 0)", "equivalent_wavevectors": 6, "frequency_cm-1": 54, "speed_km_per_s": 8.5, "lifetime_ps": 15, "percent_of_heat": 1.9}, {"branch": 2, "at": "q = (1/21, 0, 1/3)", "equivalent_wavevectors": 6, "frequency_cm-1": 44, "speed_km_per_s": 4.8, "lifetime_ps": 39, "percent_of_heat": 1.5}, {"branch": 1, "at": "q = (0, 1/21, 1/3)", "equivalent_wavevectors": 6, "frequency_cm-1": 45, "speed_km_per_s": 4.8, "lifetime_ps": 32, "percent_of_heat": 1.2}, {"branch": 3, "at": "q = (0, 2/21, 1/3)", "equivalent_wavevectors": 6, "frequency_cm-1": 109, "speed_km_per_s": 7.7, "lifetime_ps": 14, "percent_of_heat": 1.1}, {"branch": 3, "at": "q = (0, 0, 1/3)", "equivalent_wavevectors": 2, "frequency_cm-1": 50, "speed_km_per_s": 6.8, "lifetime_ps": 30, "percent_of_heat": 1.1}, {"branch": 2, "at": "q = (1/21, 0, 0)", "equivalent_wavevectors": 6, "frequency_cm-1": 34, "speed_km_per_s": 5.3, "lifetime_ps": 21, "percent_of_heat": 1.0}, {"branch": 3, "at": "q = (1/21, 1/21, 0)", "equivalent_wavevectors": 6, "frequency_cm-1": 93, "speed_km_per_s": 8.3, "lifetime_ps": 10, "percent_of_heat": 1.0}, {"branch": 3, "at": "q = (2/21, 1/21, 0)", "equivalent_wavevectors": 12, "frequency_cm-1": 141, "speed_km_per_s": 8.0, "lifetime_ps": 5.5, "percent_of_heat": 0.8}], "heat_capacity_weighted_anharmonic_linewidth_percent_of_frequency": 1.9, "cubic_forces_at_classical_thermal_displacements_percent_of_harmonic": 20, "four_phonon_percent_of_heat_carrying_phonons_scattering": 16, "tunnelling_percent_of_conductivity": 2}, "ground_state": {"method": "r²SCAN+U", "program": "dft", "energy_above_hull_meV_per_atom": 0, "magnetic_order": "none"}, "notes_on_the_results": {"notes": ["The conductivity would be 24% higher without four-phonon scattering, and 5% lower in the relaxation-time approximation.", "Our own correction for the longest sound waves, which phono3py's mesh samples poorly, gives 4% of the conductivity.", "By the fitted force constants, the lowest optical mode at Γ is 207 cm⁻¹, moving the atoms mostly perpendicular to c, with 79% of its kinetic energy on Na and 18% on Co; and the lowest mode of the waves that double the cell, at q = (0, 0, 3/2), is 96 cm⁻¹, moving the atoms mostly perpendicular to c, with 69% of its kinetic energy on Co and 31% on O.", "A separate calculation of its harmonic spectrum, by frozen waves, found no imaginary mode at its own wavevectors."]}, "run_times": {"this_property": ["Drawing of randomly displaced supercells: 1 s on 4 vCPUs (AMD EPYC).", "r²SCAN+U single point, 112 runs: from 7 s (16 atoms, 18 k-points) to 24 s (32 atoms, 24 k-points) on 4 vCPUs (AMD EPYC), summing to 25 min.", "r²SCAN+U DFPT permittivity and Born charges with their ground state (4 atoms, 400 k-points): 36 s on 4 vCPUs (AMD EPYC).", "phono3py and FourPhonon, phonon Boltzmann transport with three-phonon scattering and randomly sampled four-phonon processes, after a fit of force constants to given forces (4 atoms, 3,969 three-phonon q-points): 2.8 min on 16 vCPUs (AMD EPYC).", "Together these used 2.5 vCPU-hours."]}}